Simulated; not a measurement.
{"formula": "GdRh3", "space_group": "P6_3/mmc", "property": "electric field gradients and quadrupole couplings", "method": {"name": "r²SCAN", "program": "dft", "known_error": "In our tests on 74 crystals, none a known magnet or with a U, 83 quadrupole couplings lay typically 10% from the measured ones, but small ones can be far off, and in four salts with nearly degenerate d orbitals Fe's Mössbauer splittings were mostly 1.6 to 3 times too large."}, "notes": ["The gradients are for atoms at rest. Vzz is the tensor's principal value of largest size. A coupling is the size of eQVzz/h, for the isotope's tabulated quadrupole moment Q (Stone, IAEA, INDC(NDS)-0833, 2021). A site's number counts its element's sites in the structure's order.", "Spin–orbit coupling is left out, which can move the gradients at and beside Gd. In our tests it moved some heavy elements' by next to nothing, and Bi's in Bi₂Se₃ by over half.", "The gradient at Gd1 and Gd2 is less sure than the known error says: in our tests on three metals, Gd's was 0.4 to 1.6 times the measured one.", "The gradients are those of the magnetic state, whose order, uneven filling of the orbitals or slight distortion can give a site a gradient or an asymmetry that the structure's symmetry forbids. Where it makes a site's atoms differ, the largest is given. An NQR line leaves out the hyperfine field of that order, which would split it.", "The remaining notes are on the crystal's structure and ground state.", "r²SCAN can choose the wrong magnetic order in a metal."], "caution": "Some of these results are doubtful; see the notes after them.", "structure": {"cell": {"a": 5.239, "c": 17.425}, "sites": [["Gd", "2c", "1/3", "2/3", 0.25], ["Gd", "4f", "1/3", "2/3", 0.0421], ["Rh", "2a", 0, 0, 0], ["Rh", "2b", 0, 0, 0.25], ["Rh", "2d", "1/3", "2/3", 0.75], ["Rh", "12k", 0.1671, 0.3342, 0.6269]], "relaxed_in": "r²SCAN", "starting_structure": "a calculated one from the Materials Project"}, "values": {"sites": {"Gd1": {"Vzz_1e21_V_per_m2": 15.2, "asymmetry": 0.0, "Vzz_axis": "along c", "isotope": "155Gd", "quadrupole_coupling_size_MHz": 467, "highest_NQR_line_MHz": 233}, "Gd2": {"Vzz_1e21_V_per_m2": 3.09, "asymmetry": 0.0, "Vzz_axis": "along c", "isotope": "155Gd", "quadrupole_coupling_size_MHz": 95.0, "highest_NQR_line_MHz": 47.5}, "Rh1": {"Vzz_1e21_V_per_m2": -5.73, "asymmetry": 0.0}, "Rh2": {"Vzz_1e21_V_per_m2": 3.59, "asymmetry": 0.0}, "Rh3": {"Vzz_1e21_V_per_m2": 0.35, "asymmetry": 0.0}, "Rh4": {"Vzz_1e21_V_per_m2": -2.45, "asymmetry": 0.02}}}, "ground_state": {"method": "r²SCAN", "program": "dft", "energy_above_hull_meV_per_atom": 0, "magnetic_order": "ferromagnetic"}, "notes_on_the_results": {"notes": ["At Rh1, Rh2, Rh3 and Rh4, a coarser mesh of k-points may change the gradient by up to a quarter, or by 0.04 × 10²¹ V/m² where it is small."]}, "run_times": {"this_property": ["r²SCAN single point with electric field gradients, 3 runs (24 atoms, spin-polarised): from 1.7 min (300 k-points) to 5.2 min (576 k-points) on 16 vCPUs (AMD EPYC), summing to 11 min.", "r²SCAN single point with electric field gradients (24 atoms, 576 k-points, spin-polarised): 48 min on 32 vCPUs (Intel Xeon).", "Together these used 29 vCPU-hours."]}}